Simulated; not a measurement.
{"formula": "BaMo3O10", "space_group": "P2_1/c", "property": "point defect", "of": {"defect": "interstitial Ba"}, "method": {"name": "r²SCAN supercell at one k-point, searched from several starting structures in PBEsol, relaxed in VASP, given its energies by single points in our DFT code, corrected for its size, and set against HSE06's band edges", "program": "VASP 6.6.1 for the supercells' structures, with our DFT code for their energies, our DFT code for the band edges and the permittivity, and pydefect 0.10.1 for the correction", "known_error": "This sort of defect wasn't checked systematically, but donors' levels deeper than 0.1 eV were 0.4 eV from measured ones on average, and anion vacancies' 0.6 eV; formation energies were 0.5 eV off for Schottky and Frenkel pairs, nearly all in halides, and a like calculation of neutral oxygen vacancies was 0.8 eV off. All those tests but the oxygen vacancies' had VASP's energies for the supercells, and not our DFT code's. The cells weren't relaxed again in our DFT code, which would usually change the energies only slightly. A capture's relaxation and emission peak are more sensitive to that."}, "notes": ["Charges from +2 to 0 were calculated, in a supercell of 112 atoms whose images lie 10.4 Å apart. There, at one mean-value k-point, away from Γ, VASP relaxed six defect structures with PBEsol, and then, with r²SCAN, the best at each charge that the defect held. A relaxation stops, often at its first step in the second functional, once it is predicted to gain under 4 meV more in the first or 8 meV in the second, and that gain is counted. One that runs out of steps may have up to 50 meV left. The size correction (after Kumagai and Oba) uses a static permittivity of 10 to 39 by axis.", "Only its likeliest places were calculated, so a lower one may have been missed. Only the nearest neighbours are listed, so longer bonds may be left out. In such a compound of Mo, HSE06's gap may be too wide as well as too narrow, and the levels' depths err with it. The edges' error also passes into the formation energies of charged states, and of those with a shallow or localised carrier.", "The remaining notes are on the crystal's structure and ground state.", "The gap in r²SCAN is typically 20 to 30% too narrow, by our tests."], "caution": "Some of these results are doubtful; see the notes after them.", "structure": {"cell": {"a": 7.064, "b": 7.571, "c": 15.137, "beta": 106.35}, "sites": [["Ba", "4e", 0.1779, 0.1278, 0.3165], ["Mo", "4e", 0.2818, 0.137, 0.6002], ["Mo", "4e", 0.3296, 0.6473, 0.6348], ["Mo", "4e", 0.3479, 0.6276, 0.4148], ["O", "4e", 0.1069, 0.1468, 0.6607], ["O", "4e", 0.111, 0.6113, 0.6617], ["O", "4e", 0.1466, 0.1297, 0.4877], ["O", "4e", 0.189, 0.6152, 0.3066], ["O", "4e", 0.1961, 0.6359, 0.4909], ["O", "4e", 0.3439, 0.6128, 0.1195], ["O", "4e", 0.3663, 0.1205, 0.1149], ["O", "4e", 0.4332, 0.6394, 0.9157], ["O", "4e", 0.4318, 0.1128, 0.929], ["O", "4e", 0.4954, 0.135, 0.7577]], "relaxed_in": "r²SCAN", "starting_structure": "a calculated one from the Alexandria database"}, "values": {"host_band_gap_eV": 3.76, "stable_charges": [2, 1, 0], "further_charges_may_be_stable": true, "transition_levels": [{"charges": "+2/+1", "above_valence_band_eV": 2.75, "below_conduction_band_eV": 1.01, "kind": "electron localised at the defect"}, {"charges": "+1/0", "above_valence_band_eV": null, "below_conduction_band_eV": null}], "formation_energy_with_fermi_level_at_valence_band_top_eV": {"+2": -1.8, "+1": 0.95, "0": null}, "formation_energy_with_fermi_level_in_mid_gap_eV": 1.96, "growth_for_these_energies": {"favours_the_defect": "most", "chemical_potentials_from_elements_at_0_K_eV": {"Ba": -7.07}, "in_equilibrium_with": ["the phases into which the crystal would decompose, in its place", "solid MoO₃ from the Materials Project", "solid BaMoO₄ from the Materials Project", "solid Mo₉O₂₆ from the Materials Project"]}, "opposite_growth": {"chemical_potentials_from_elements_at_0_K_eV": {"Ba": -7.19}, "in_equilibrium_with": ["the phases into which the crystal would decompose, in its place", "O₂ gas at 1000 K and 1 bar", "solid MoO₃ from the Materials Project", "solid BaMoO₄ from the Materials Project"], "adds_to_formation_energy_eV": 0.12}, "unpaired_electrons": {"+2": 0, "+1": 1}, "capture_of_a_carrier": {"charge_before": 1, "captures": "hole", "zero_phonon_line_eV": 2.75, "relaxation_energy_eV": 0.65, "mean_phonon_energy_meV": 86, "huang_rhys_factor": null, "classical_barrier_to_nonradiative_capture_eV": 1.69, "emission_peak_if_radiative_eV": 2.1, "emission_width_at_300_K_eV": 0.58}}, "ground_state": {"method": "r²SCAN", "program": "our DFT code", "energy_above_hull_meV_per_atom": 6, "magnetic_order": "none"}, "notes_on_the_results": {"notes": ["Aligned by the mean electrostatic potential, HSE06's valence-band top lies 0.71 eV below r²SCAN's, and its conduction-band bottom 0.31 eV above r²SCAN's, whose gap is 2.75 eV with the supercell's settings. Unless it is said below, a deep level stays put while those edges move, so its depth changes by that edge's shift.", "The formation energies and levels are from single points in our DFT code with r²SCAN, at the same k-point, on the structures that VASP relaxed: the perfect cell's and the defect's at a charge of +2, and also as the trapped electron distorts it. The elements' energies are our DFT code's too, as the chemical potentials are. The structures, the spins, the orbitals that decide which states count, the band masses and the relaxation that follows a capture are VASP's. So are r²SCAN's own gap and band edges above, and the energy by which the perfect crystal traps a carrier, which therefore compares only roughly with the energies here.", "At the level (+2/+1) the electron is localised on a single Mo (one with 6 O neighbours). Its energy is taken from the orbital that it fills, in the distorted cell with that orbital empty, since r²SCAN would spread it out, and moves with the conduction-band bottom from r²SCAN to HSE06. The level (+1/0) isn't given: a further electron may well be held like the one before it, but this method can't show how deeply. It isn't known whether the defect can turn negative.", "At a charge of +2, it has 6 O at 2.41 to 2.72 Å. At a charge of +1 the defect has the localised electron. 58% of its orbital is on one Mo, with 11% on one O and 6% on another Mo nearby. The first Mo's 6 bonds to O, of 1.71 to 2.15 Å, lengthen by between 0.00 and 0.07 Å.", "These energies put the crystal 6 meV per atom above its competing phases of other formulas, which is within the functional's error, so it is taken as level with them, which narrows the chemical potentials' range or fixes them. From its element at 0 K, whatever else that would form, it costs 7.07 eV less.", "At a charge of +1 the defect can capture a hole from the valence-band top, which frees 2.75 eV. The atoms then move, by 2.7 amu^½ Å in mass-weighted distance, and give 0.65 eV to phonons, so the emission peaks at 2.10 eV. Of that relaxation, 0.26 eV is the correction for the cell's size, mostly for the ions' polarisation beyond it. The motion and its forces are only those within the cell. By the forces that set off that motion, the phonons' mean energy is 86 meV, and so the Huang–Rhys factor is 7.6. That makes the band 0.56 eV wide at half its height in the cold, and 0.58 eV at 300 K. The two states' parabolas cross 1.7 eV up, which is the classical barrier to capture without light. Any error in HSE06's gap passes into these energies. Stiff modes rule the phonons' mean energy, and far softer ones the atoms' motion, so that Huang–Rhys factor can't be trusted. The hole is taken from its band's edge, though by this method it first traps itself in this crystal, by 0.75 eV, which would lower the zero-phonon line by as much. In our tests in GaN, this method's emission peaks were 0.15 to 0.9 eV too low.", "By this method an electron also traps itself in the perfect crystal, by 0.38 eV, so no more than the rest of its depth binds it to the defect.", "These numbers aren't settled, and are only for information. With the Fermi level at the valence-band top, the formation energy came out at 4.65 eV or less at a charge of 0. A bound isn't a run's energy, but that of the next charge with a weakly bound carrier added.", "O₂ is taken as no richer than at 1000 K and 1 bar, and all else is at 0 K. With the Fermi level less than 0.90 eV above the valence-band top its energy is below zero, so it would form until it had pushed the Fermi level back."]}, "run_times": {"this_property": ["Our DFT code, r²SCAN single point (56 atoms, 18 k-points): 12 s on 16 vCPUs (AMD EPYC).", "Our DFT code, HSE06 single point with band energies (56 atoms, 18 k-points, bands at 2 k-points): 11 min on 32 vCPUs (AMD EPYC).", "Our DFT code, r²SCAN single point with band energies (56 atoms, 24 k-points, bands at 4 k-points): 20 s on 16 vCPUs (AMD EPYC).", "Our DFT code, r²SCAN DFPT Γ-point phonons, permittivity and Born charges with their ground state (56 atoms, 24 k-points, further k-points of its own for the field's response): 6.3 min on 16 vCPUs (AMD EPYC).", "pydefect, finite-size charge corrections, 15 runs: 2 to 16 s each on 4 vCPUs, summing to 79 s.", "Our DFT code, r²SCAN single point, 3 runs (1 k-point): from 42 s (113 atoms, charged cell) to 83 s (112 atoms) on 4 vCPUs (Intel Xeon), summing to 3.0 min.", "Our DFT code, r²SCAN single point with band energies (56 atoms, 24 k-points, bands at 12 k-points): 3.3 min on 4 vCPUs (Intel Xeon).", "Its runs, timed or not, include those on the perfect crystal, and any on an element, but not those behind its hull of competing phases."]}}